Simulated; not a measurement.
{"formula": "NaC2O3N2H3", "space_group": "P2_1/m", "property": "infrared spectrum", "method": {"name": "r²SCAN, from the harmonic vibrations at Γ and the Born charges", "program": "dft", "known_error": "In our tests of r²SCAN on 200 measured infrared and Raman lines of 41 crystals, half of the frequencies were within 1.6% and nine in ten within 7%, soft ones worst, but no intensity was compared with a measurement."}, "notes": ["By symmetry, the optical modes are 20Ag + 10Bg, seen in Raman spectra alone; and 12Au + 21Bu, seen in infrared spectra alone.", "Only a few kinds of bond are examined in naming a mode's motion, so it may also stretch others.", "The lines are at their harmonic, transverse frequencies. Stability away from Γ wasn't calculated. Intensities are areas, averaged over directions and for a mole of the formula as it's written. A relative one has the largest as 100, and is null where symmetry forbids the line. Brackets give the direction of the field that is absorbed. Only the main shares of the kinetic energy are given.", "Harmonic stretches of bonds to H lie several per cent above the real ones.", "The remaining notes are on the crystal's structure and ground state.", "The gap in r²SCAN is typically 20 to 30% too narrow, by our tests."], "values": {"infrared_active_lines": 33, "strongest_line_cm-1": 3153, "its_intensity_km_per_mol": 5382, "total_intensity_km_per_mol": 10025, "highest_polar_longitudinal_frequency_cm-1": 3260, "lines": [{"frequency_cm-1": 80, "symmetry": "Ag", "relative_intensity": null, "raman_active": true, "kinetic_energy": "O 47%, N 27%, C 23%", "motion": "shifts C₂H₃O₃N₂ groups"}, {"frequency_cm-1": 92, "symmetry": "Ag", "relative_intensity": null, "raman_active": true, "kinetic_energy": "O 43%, N 28%, C 25%", "motion": "shifts C₂H₃O₃N₂ groups"}, {"frequency_cm-1": 93, "symmetry": "Au (∥ b)", "relative_intensity": 0, "raman_active": false, "kinetic_energy": "O 38%, Na 28%, N 21%", "motion": "turns C₂H₃O₃N₂ groups"}, {"frequency_cm-1": 106, "symmetry": "Bg", "relative_intensity": null, "raman_active": true, "kinetic_energy": "O 78%", "motion": "turns C₂H₃O₃N₂ groups"}, {"frequency_cm-1": 107, "symmetry": "Au (∥ b)", "relative_intensity": 0, "raman_active": false, "kinetic_energy": "O 66%", "motion": "turns C₂H₃O₃N₂ groups"}, {"frequency_cm-1": 121, "symmetry": "Bg", "relative_intensity": null, "raman_active": true, "kinetic_energy": "N 44%, C 32%, O 17%", "motion": "turns C₂H₃O₃N₂ groups"}, {"frequency_cm-1": 127, "symmetry": "Au (∥ b)", "relative_intensity": 0, "raman_active": false, "kinetic_energy": "Na 67%, O 32%"}, {"frequency_cm-1": 145, "symmetry": "Bu (⊥ b)", "relative_intensity": 0, "raman_active": false, "kinetic_energy": "O 61%, N 25%", "motion": "turns C₂H₃O₃N₂ groups"}, {"frequency_cm-1": 146, "symmetry": "Bg", "relative_intensity": null, "raman_active": true, "kinetic_energy": "O 66%, N 18%", "motion": "shifts C₂H₃O₃N₂ groups"}, {"frequency_cm-1": 153, "symmetry": "Ag", "relative_intensity": null, "raman_active": true, "kinetic_energy": "O 70%, N 24%", "motion": "turns C₂H₃O₃N₂ groups"}, {"frequency_cm-1": 161, "symmetry": "Au (∥ b)", "relative_intensity": 0, "raman_active": false, "kinetic_energy": "Na 62%, C 23%"}, {"frequency_cm-1": 165, "symmetry": "Bg", "relative_intensity": null, "raman_active": true, "kinetic_energy": "O 80%", "motion": "bends C₂H₃O₃N₂ groups"}, {"frequency_cm-1": 174, "symmetry": "Bu (⊥ b)", "relative_intensity": 2, "raman_active": false, "kinetic_energy": "Na 79%"}, {"frequency_cm-1": 193, "symmetry": "Au (∥ b)", "relative_intensity": 0, "raman_active": false, "kinetic_energy": "O 51%, Na 45%"}, {"frequency_cm-1": 201, "symmetry": "Bu (⊥ b)", "relative_intensity": 2, "raman_active": false, "kinetic_energy": "Na 81%"}, {"frequency_cm-1": 205, "symmetry": "Au (∥ b)", "relative_intensity": 0, "raman_active": false, "kinetic_energy": "Na 54%, N 17%, C 15%"}, {"frequency_cm-1": 240, "symmetry": "Bg", "relative_intensity": null, "raman_active": true, "kinetic_energy": "C 43%, O 32%, N 17%", "motion": "bends C₂H₃O₃N₂ groups"}, {"frequency_cm-1": 245, "symmetry": "Au (∥ b)", "relative_intensity": 0, "raman_active": false, "kinetic_energy": "O 31%, C 28%, Na 19%", "motion": "bends C₂H₃O₃N₂ groups"}, {"frequency_cm-1": 253, "symmetry": "Bu (⊥ b)", "relative_intensity": 0, "raman_active": false, "kinetic_energy": "Na 82%"}, {"frequency_cm-1": 282, "symmetry": "Ag", "relative_intensity": null, "raman_active": true, "kinetic_energy": "O 58%, C 28%", "motion": "bends C₂H₃O₃N₂ groups"}, {"frequency_cm-1": 283, "symmetry": "Bu (⊥ b)", "relative_intensity": 0, "raman_active": false, "kinetic_energy": "O 52%, C 23%", "motion": "bends C₂H₃O₃N₂ groups"}, {"frequency_cm-1": 350, "symmetry": "Ag", "relative_intensity": null, "raman_active": true, "kinetic_energy": "O 75%", "motion": "bends C₂H₃O₃N₂ groups"}, {"frequency_cm-1": 356, "symmetry": "Bu (⊥ b)", "relative_intensity": 4, "raman_active": false, "kinetic_energy": "O 74%", "motion": "bends C₂H₃O₃N₂ groups"}, {"frequency_cm-1": 546, "symmetry": "Au (∥ b)", "relative_intensity": 0, "raman_active": false, "kinetic_energy": "C 37%, N 33%, H 22%", "motion": "bends C₂H₃O₃N₂ groups"}, {"frequency_cm-1": 547, "symmetry": "Bg", "relative_intensity": null, "raman_active": true, "kinetic_energy": "C 37%, N 33%, H 22%", "motion": "bends C₂H₃O₃N₂ groups"}, {"frequency_cm-1": 579, "symmetry": "Ag", "relative_intensity": null, "raman_active": true, "kinetic_energy": "O 55%, C 21%, N 18%", "motion": "bends C₂H₃O₃N₂ groups"}, {"frequency_cm-1": 579, "symmetry": "Bu (⊥ b)", "relative_intensity": 2, "raman_active": false, "kinetic_energy": "O 55%, C 21%, N 18%", "motion": "bends C₂H₃O₃N₂ groups"}, {"frequency_cm-1": 676, "symmetry": "Ag", "relative_intensity": null, "raman_active": true, "kinetic_energy": "O 53%, C 27%, N 15%", "motion": "bends C₂H₃O₃N₂ groups"}, {"frequency_cm-1": 676, "symmetry": "Bu (⊥ b)", "relative_intensity": 1, "raman_active": false, "kinetic_energy": "O 52%, C 27%, N 15%", "motion": "bends C₂H₃O₃N₂ groups"}, {"frequency_cm-1": 707, "symmetry": "Au (∥ b)", "relative_intensity": 0, "raman_active": false, "kinetic_energy": "N 72%, O 15%", "motion": "bends C₂H₃O₃N₂ groups"}, {"frequency_cm-1": 709, "symmetry": "Bg", "relative_intensity": null, "raman_active": true, "kinetic_energy": "N 73%", "motion": "bends C₂H₃O₃N₂ groups"}, {"frequency_cm-1": 762, "symmetry": "Ag", "relative_intensity": null, "raman_active": true, "kinetic_energy": "O 49%, N 27%, C 17%", "motion": "bends C₂H₃O₃N₂ groups"}, {"frequency_cm-1": 763, "symmetry": "Bu (⊥ b)", "relative_intensity": 0, "raman_active": false, "kinetic_energy": "O 48%, N 28%, C 17%", "motion": "bends C₂H₃O₃N₂ groups"}, {"frequency_cm-1": 819, "symmetry": "Au (∥ b)", "relative_intensity": 1, "raman_active": false, "kinetic_energy": "H 67%, C 29%", "motion": "bends C₂H₃O₃N₂ groups"}, {"frequency_cm-1": 827, "symmetry": "Bg", "relative_intensity": null, "raman_active": true, "kinetic_energy": "H 69%, C 28%", "motion": "bends C₂H₃O₃N₂ groups"}, {"frequency_cm-1": 846, "symmetry": "Au (∥ b)", "relative_intensity": 2, "raman_active": false, "kinetic_energy": "H 94%", "motion": "bends C₂H₃O₃N₂ groups"}, {"frequency_cm-1": 866, "symmetry": "Bg", "relative_intensity": null, "raman_active": true, "kinetic_energy": "H 91%", "motion": "bends C₂H₃O₃N₂ groups"}, {"frequency_cm-1": 932, "symmetry": "Au (∥ b)", "relative_intensity": 1, "raman_active": false, "kinetic_energy": "H 83%, C 17%", "motion": "bends C₂H₃O₃N₂ groups"}, {"frequency_cm-1": 940, "symmetry": "Ag", "relative_intensity": null, "raman_active": true, "kinetic_energy": "N 48%, O 45%", "motion": "stretches N–O"}, {"frequency_cm-1": 943, "symmetry": "Bg", "relative_intensity": null, "raman_active": true, "kinetic_energy": "H 85%", "motion": "bends C₂H₃O₃N₂ groups"}, {"frequency_cm-1": 951, "symmetry": "Bu (⊥ b)", "relative_intensity": 12, "raman_active": false, "kinetic_energy": "N 46%, O 46%", "motion": "stretches N–O"}, {"frequency_cm-1": 1040, "symmetry": "Bu (⊥ b)", "relative_intensity": 10, "raman_active": false, "kinetic_energy": "O 51%, C 32%"}, {"frequency_cm-1": 1046, "symmetry": "Ag", "relative_intensity": null, "raman_active": true, "kinetic_energy": "O 51%, C 34%"}, {"frequency_cm-1": 1189, "symmetry": "Ag", "relative_intensity": null, "raman_active": true, "kinetic_energy": "N 50%, O 28%", "motion": "stretches N–O antisymmetrically"}, {"frequency_cm-1": 1190, "symmetry": "Bu (⊥ b)", "relative_intensity": 10, "raman_active": false, "kinetic_energy": "N 51%, O 28%, H 17%", "motion": "stretches N–O antisymmetrically"}, {"frequency_cm-1": 1213, "symmetry": "Bu (⊥ b)", "relative_intensity": 1, "raman_active": false, "kinetic_energy": "C 53%, H 45%"}, {"frequency_cm-1": 1214, "symmetry": "Ag", "relative_intensity": null, "raman_active": true, "kinetic_energy": "C 49%, H 47%"}, {"frequency_cm-1": 1309, "symmetry": "Ag", "relative_intensity": null, "raman_active": true, "kinetic_energy": "H 68%, N 21%", "motion": "bends C₂H₃O₃N₂ groups"}, {"frequency_cm-1": 1309, "symmetry": "Bu (⊥ b)", "relative_intensity": 2, "raman_active": false, "kinetic_energy": "H 69%, N 21%", "motion": "bends C₂H₃O₃N₂ groups"}, {"frequency_cm-1": 1383, "symmetry": "Ag", "relative_intensity": null, "raman_active": true, "kinetic_energy": "H 41%, N 30%, C 22%"}, {"frequency_cm-1": 1383, "symmetry": "Bu (⊥ b)", "relative_intensity": 0, "raman_active": false, "kinetic_energy": "H 43%, N 29%, C 22%"}, {"frequency_cm-1": 1509, "symmetry": "Ag", "relative_intensity": null, "raman_active": true, "kinetic_energy": "H 53%, N 27%, C 15%", "motion": "bends C₂H₃O₃N₂ groups"}, {"frequency_cm-1": 1514, "symmetry": "Bu (⊥ b)", "relative_intensity": 20, "raman_active": false, "kinetic_energy": "N 41%, H 34%, C 20%"}, {"frequency_cm-1": 1547, "symmetry": "Bu (⊥ b)", "relative_intensity": 8, "raman_active": false, "kinetic_energy": "C 45%, H 36%, N 17%"}, {"frequency_cm-1": 1558, "symmetry": "Ag", "relative_intensity": null, "raman_active": true, "kinetic_energy": "C 48%, N 30%, H 20%"}, {"frequency_cm-1": 1643, "symmetry": "Ag", "relative_intensity": null, "raman_active": true, "kinetic_energy": "C 41%, N 29%, H 28%", "motion": "stretches C–N"}, {"frequency_cm-1": 1646, "symmetry": "Bu (⊥ b)", "relative_intensity": 3, "raman_active": false, "kinetic_energy": "C 42%, H 29%, N 28%", "motion": "stretches C–N"}, {"frequency_cm-1": 3152, "symmetry": "Ag", "relative_intensity": null, "raman_active": true, "kinetic_energy": "H 93%", "motion": "stretches O–H"}, {"frequency_cm-1": 3153, "symmetry": "Bu (⊥ b)", "relative_intensity": 100, "raman_active": false, "kinetic_energy": "H 93%", "motion": "stretches O–H"}, {"frequency_cm-1": 3188, "symmetry": "Bu (⊥ b)", "relative_intensity": 0, "raman_active": false, "kinetic_energy": "H 92%", "motion": "stretches C–H"}, {"frequency_cm-1": 3189, "symmetry": "Ag", "relative_intensity": null, "raman_active": true, "kinetic_energy": "H 92%", "motion": "stretches C–H"}, {"frequency_cm-1": 3258, "symmetry": "Bu (⊥ b)", "relative_intensity": 0, "raman_active": false, "kinetic_energy": "H 92%", "motion": "stretches C–H"}, {"frequency_cm-1": 3258, "symmetry": "Ag", "relative_intensity": null, "raman_active": true, "kinetic_energy": "H 92%", "motion": "stretches C–H"}]}, "structure": {"cell": {"a": 4.983, "b": 6.316, "c": 7.29, "beta": 107.07}, "sites": [["Na", "2a", 0, 0, 0], ["C", "2e", 0.2262, 0.25, 0.44], ["C", "2e", 0.4515, 0.25, 0.6116], ["O", "2e", 0.1673, 0.25, 0.809], ["O", "2e", 0.5348, 0.25, 0.2719], ["O", "2e", 0.6276, 0.25, 0.935], ["N", "2e", 0.2541, 0.25, 0.2685], ["N", "2e", 0.4093, 0.25, 0.7826], ["H", "2e", 0.011, 0.25, 0.4447], ["H", "2e", 0.5339, 0.25, 0.1355], ["H", "2e", 0.6684, 0.25, 0.6138]], "relaxed_in": "r²SCAN", "starting_structure": "a measured one from the Crystallography Open Database"}, "ground_state": {"method": "r²SCAN", "program": "dft", "energy_above_hull_meV_per_atom": 579, "magnetic_order": "none"}, "notes_on_the_results": {"notes": ["The Born charges, as means over directions and each element's atoms, are 1.29 for Na, −0.15 for C, −1.33 for O, 0.85 for N and 0.44 for H. A line's dipole needn't follow from the mean Born charges, since their principal values run from 1.04 to 1.62 for Na, from −1.75 to 1.15 for C, from −3.32 to −0.30 for O, from −1.59 to 3.79 for N and from 0.04 to 2.42 for H."]}, "run_times": {"this_property": ["r²SCAN DFPT Γ-point phonons, permittivity and Born charges with their ground state (22 atoms, 72 k-points, further k-points of its own for the field's response): 38 s on 16 vCPUs (AMD EPYC)."]}}